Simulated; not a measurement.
{"formula": "K3Y3MnS8", "space_group": "R-3m", "property": "effective masses", "method": {"name": "r²SCAN+rVV10 without spin–orbit coupling or phonons, as the bare bands' conductivity masses, averaged over each edge's carriers at 300 K", "program": "The DFT code and BoltzTraP2 26.3.1", "known_error": "We have no test on magnets, whose masses depend strongly on the functional."}, "notes": ["A carrier's mass is the harmonic mean over directions.", "The distance to the next band is the least at one k-point, among the states within 0.1 eV of the edge.", "The masses are averaged over magnetic domains.", "The moments are held in their order, which a real crystal may have lost at 300 K. Another order, even of nearly the same energy, can halve or double a heavy mass.", "The remaining notes are on the crystal's structure and ground state.", "Without a U, the gap in r²SCAN+rVV10 of a compound with moments on an open d shell can be several times too narrow.", "r²SCAN+rVV10 can choose the wrong magnetic order, or give one to a crystal that really has none."], "structure": {"cell": {"a": 7.789, "c": 22.153}, "sites": [["K", "9d", 0.5, 0, 0.5], ["Y", "9e", 0.5, 0, 0], ["Mn", "3a", 0, 0, 0], ["S", "6c", 0, 0, 0.2649], ["S", "18h", 0.1497, 0.8503, 0.0624]], "relaxed_in": "r²SCAN+rVV10", "starting_structure": "a calculated one from the Alexandria database"}, "values": {"electron_mass_mₑ": 1.3, "electron_masses_by_direction_mₑ": {"in the ab plane": 1.0, "along c": 3.0}, "electron_density_of_states_mass_mₑ": 1.3, "effective_density_of_conduction_states_at_300_K_per_cm3": 3.9e+19, "distance_to_the_next_conduction_band_of_its_spin_eV": 0.23, "hole_mass_mₑ": 1.0, "hole_masses_by_direction_mₑ": {"in the ab plane": 0.7, "along c": 8.2}, "hole_density_of_states_mass_mₑ": 2.1, "effective_density_of_valence_states_at_300_K_per_cm3": 7.9e+19, "distance_to_the_next_valence_band_of_its_spin_eV": 0.0}, "ground_state": {"method": "r²SCAN+rVV10", "program": "dft", "energy_above_hull_meV_per_atom": 82, "magnetic_order": "antiferromagnetic"}, "notes_on_the_results": {"notes": ["Two bands of one spin meet at the valence top, to within 5 meV.", "The magnetic cell is twice as large as the crystal's primitive cell. That folds the bands, so the next band can be the same one, brought from another wavevector."]}, "run_times": {"this_property": ["r²SCAN+rVV10 single point with band energies, 6 runs (30 atoms, 64 k-points, spin-polarised): from 92 s (bands at 25 k-points) to 5.5 min (bands at 320 k-points) on 16 vCPUs (Intel Xeon), summing to 18 min.", "BoltzTraP2, band interpolation and Boltzmann transport (30 atoms, 16 bands, 684 irreducible k-points): 17 s on 4 vCPUs (Intel Xeon).", "Together these used 4.7 vCPU-hours."]}}